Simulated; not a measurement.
{"series": "On surfaces of HfF₄, Si(CH₃)₃(NMe₂) hands one NMe₂ to a metal atom, and leaves with one of the surface's halogen atoms", "what_changes": "the face or the site", "about": "These values are gathered from the members' own records, and the series may have further members that aren't given here. A pair of members is compared in the methods that have both. The methods disagree on it if two put it in opposite orders, each by more than any stated margin, and it's otherwise too close to tell if one is within that margin. Signs are counted likewise. A percentage is null where the mean size is within the margin. Agreement between methods doesn't show that they're right.", "quantities": [{"quantity": "the barrier from the lowest earlier minimum on the surface to the saddle, in eV", "methods_and_checks": ["A model of a step in thermal atomic layer etching. Materials and reagents are varied systematically, so this pair needn't be a known or workable etch. A star marks what is bound to the surface. Each gas is the one written molecule, though some would condense or form dimers, as those of Al and Ga do strongly. Plane-wave PAW DFT on slabs in the DFT code, with no zero-point terms. A learned potential proposed the structures, r²SCAN+rVV10 converged them, and any other method is a single point on those. This sort missed our check against the temperatures at which chlorosilanes begin to exchange Cl for F on fluoride powders, which tests only an order. Over 14 cases, the path's highest point over the free reagent in r²SCAN+rVV10 put 16 of 22 like pairs (73%) in the measured order, where the mark was 75% and chance gives 50%. No other reagent or sort of surface was tested. Si(CH₃)₄, which doesn't react, lay above SiCl₄ on 5 of the 5 fluorides that have both values, where the mark was 5 of 6. No single step's measured barrier was found. RPBE has no dispersion term, so can put a state that dispersion binds, as it does a large adsorbed molecule, far too high. The methods' agreement is therefore also counted without it. A search with twice the effort and another seed led DFT to a highest saddle or a product over 0.1 eV lower in 8 of 28 repeated cases (by up to 1.19 eV), and to another sort of outcome in 3. On bare oxides alone, it found a lower one in 4 of 7. "], "members": [{"member": "HfF₄(100)", "note": "F* + Si(CH₃)₃(NMe₂) → NMe₂* + SiF(CH₃)₃. NMe₂ is dimethylamide. Si goes to a terminal F of the same Hf atom. Its own record lists a doubt.", "r²SCAN+rVV10": 1.46, "HSE06-D3(BJ)": 1.4, "rev-vdW-DF2": 1.37, "RPBE": 1.18, "ωB97M-V": 1.51}, {"member": "amorphous HfF₄", "note": "F* + Si(CH₃)₃(NMe₂) → NMe₂* + SiF(CH₃)₃. NMe₂ is dimethylamide. Si goes to a terminal F of the same Hf atom. Its own record lists a doubt.", "r²SCAN+rVV10": 1.4, "HSE06-D3(BJ)": 1.38, "rev-vdW-DF2": 1.33, "RPBE": 1.39, "ωB97M-V": 1.42}], "agreement": {"margin": 0.03, "all methods but RPBE": {"on_each_member's_sign": {"agree": 2, "disagree": 0}, "on_each_pair's_order": {"agree": 0, "disagree": 0, "too_close_to_tell": 1}}, "all methods": {"on_each_member's_sign": {"agree": 2, "disagree": 0}, "on_each_pair's_order": {"agree": 0, "disagree": 1}}, "HSE06-D3(BJ) against r²SCAN+rVV10": {"on_each_member's_sign": {"agree": 2, "disagree": 0}, "on_each_pair's_order": {"agree": 0, "disagree": 0, "too_close_to_tell": 1}, "mean_difference": -0.04, "mean_absolute_difference_as_percent_of_the_mean_size": 2.8, "mean_absolute_difference_in_changes_between_members_as_percent_of_their_mean_size": 66.7}, "rev-vdW-DF2 against r²SCAN+rVV10": {"on_each_member's_sign": {"agree": 2, "disagree": 0}, "on_each_pair's_order": {"agree": 1, "disagree": 0}, "mean_difference": -0.08, "mean_absolute_difference_as_percent_of_the_mean_size": 5.6, "mean_absolute_difference_in_changes_between_members_as_percent_of_their_mean_size": 33.3}, "ωB97M-V against r²SCAN+rVV10": {"on_each_member's_sign": {"agree": 2, "disagree": 0}, "on_each_pair's_order": {"agree": 1, "disagree": 0}, "mean_difference": 0.035, "mean_absolute_difference_as_percent_of_the_mean_size": 2.4, "mean_absolute_difference_in_changes_between_members_as_percent_of_their_mean_size": 50.0}, "RPBE against r²SCAN+rVV10": {"on_each_member's_sign": {"agree": 2, "disagree": 0}, "on_each_pair's_order": {"agree": 0, "disagree": 1}, "mean_difference": -0.145, "mean_absolute_difference_as_percent_of_the_mean_size": 10.1, "mean_absolute_difference_in_changes_between_members_as_percent_of_their_mean_size": 450.0}}}, {"quantity": "the largest rise on the whole way from the reactants to the products, any desorption included, in eV", "methods_and_checks": ["A model of a step in thermal atomic layer etching. Materials and reagents are varied systematically, so this pair needn't be a known or workable etch. A star marks what is bound to the surface. Each gas is the one written molecule, though some would condense or form dimers, as those of Al and Ga do strongly. Plane-wave PAW DFT on slabs in the DFT code, with no zero-point terms. A learned potential proposed the structures, r²SCAN+rVV10 converged them, and any other method is a single point on those. This sort missed our check against the temperatures at which chlorosilanes begin to exchange Cl for F on fluoride powders, which tests only an order. Over 14 cases, the path's highest point over the free reagent in r²SCAN+rVV10 put 16 of 22 like pairs (73%) in the measured order, where the mark was 75% and chance gives 50%. No other reagent or sort of surface was tested. Si(CH₃)₄, which doesn't react, lay above SiCl₄ on 5 of the 5 fluorides that have both values, where the mark was 5 of 6. No single step's measured barrier was found. RPBE has no dispersion term, so can put a state that dispersion binds, as it does a large adsorbed molecule, far too high. The methods' agreement is therefore also counted without it. A search with twice the effort and another seed led DFT to a highest saddle or a product over 0.1 eV lower in 8 of 28 repeated cases (by up to 1.19 eV), and to another sort of outcome in 3. On bare oxides alone, it found a lower one in 4 of 7. "], "members": [{"member": "HfF₄(100)", "note": "F* + Si(CH₃)₃(NMe₂) → NMe₂* + SiF(CH₃)₃. NMe₂ is dimethylamide. Si goes to a terminal F of the same Hf atom. Its own record lists a doubt.", "r²SCAN+rVV10": 1.48, "HSE06-D3(BJ)": 1.4, "rev-vdW-DF2": 1.37, "RPBE": 1.44, "ωB97M-V": 1.57}, {"member": "amorphous HfF₄", "note": "F* + Si(CH₃)₃(NMe₂) → NMe₂* + SiF(CH₃)₃. NMe₂ is dimethylamide. Si goes to a terminal F of the same Hf atom. Its own record lists a doubt.", "r²SCAN+rVV10": 1.47, "HSE06-D3(BJ)": 1.38, "rev-vdW-DF2": 1.33, "RPBE": 1.39, "ωB97M-V": 1.51}], "agreement": {"margin": 0.03, "all methods but RPBE": {"on_each_member's_sign": {"agree": 2, "disagree": 0}, "on_each_pair's_order": {"agree": 0, "disagree": 0, "too_close_to_tell": 1}}, "all methods": {"on_each_member's_sign": {"agree": 2, "disagree": 0}, "on_each_pair's_order": {"agree": 0, "disagree": 0, "too_close_to_tell": 1}}, "HSE06-D3(BJ) against r²SCAN+rVV10": {"on_each_member's_sign": {"agree": 2, "disagree": 0}, "on_each_pair's_order": {"agree": 0, "disagree": 0, "too_close_to_tell": 1}, "mean_difference": -0.085, "mean_absolute_difference_as_percent_of_the_mean_size": 5.8, "mean_absolute_difference_in_changes_between_members_as_percent_of_their_mean_size": null}, "rev-vdW-DF2 against r²SCAN+rVV10": {"on_each_member's_sign": {"agree": 2, "disagree": 0}, "on_each_pair's_order": {"agree": 0, "disagree": 0, "too_close_to_tell": 1}, "mean_difference": -0.125, "mean_absolute_difference_as_percent_of_the_mean_size": 8.5, "mean_absolute_difference_in_changes_between_members_as_percent_of_their_mean_size": null}, "ωB97M-V against r²SCAN+rVV10": {"on_each_member's_sign": {"agree": 2, "disagree": 0}, "on_each_pair's_order": {"agree": 0, "disagree": 0, "too_close_to_tell": 1}, "mean_difference": 0.065, "mean_absolute_difference_as_percent_of_the_mean_size": 4.4, "mean_absolute_difference_in_changes_between_members_as_percent_of_their_mean_size": null}, "RPBE against r²SCAN+rVV10": {"on_each_member's_sign": {"agree": 2, "disagree": 0}, "on_each_pair's_order": {"agree": 0, "disagree": 0, "too_close_to_tell": 1}, "mean_difference": -0.06, "mean_absolute_difference_as_percent_of_the_mean_size": 4.1, "mean_absolute_difference_in_changes_between_members_as_percent_of_their_mean_size": null}}}, {"quantity": "the saddle's energy from the gas, in eV", "methods_and_checks": ["A model of a step in thermal atomic layer etching. Materials and reagents are varied systematically, so this pair needn't be a known or workable etch. A star marks what is bound to the surface. Each gas is the one written molecule, though some would condense or form dimers, as those of Al and Ga do strongly. Plane-wave PAW DFT on slabs in the DFT code, with no zero-point terms. A learned potential proposed the structures, r²SCAN+rVV10 converged them, and any other method is a single point on those. This sort missed our check against the temperatures at which chlorosilanes begin to exchange Cl for F on fluoride powders, which tests only an order. Over 14 cases, the path's highest point over the free reagent in r²SCAN+rVV10 put 16 of 22 like pairs (73%) in the measured order, where the mark was 75% and chance gives 50%. No other reagent or sort of surface was tested. Si(CH₃)₄, which doesn't react, lay above SiCl₄ on 5 of the 5 fluorides that have both values, where the mark was 5 of 6. No single step's measured barrier was found. RPBE has no dispersion term, so can put a state that dispersion binds, as it does a large adsorbed molecule, far too high. The methods' agreement is therefore also counted without it. A search with twice the effort and another seed led DFT to a highest saddle or a product over 0.1 eV lower in 8 of 28 repeated cases (by up to 1.19 eV), and to another sort of outcome in 3. On bare oxides alone, it found a lower one in 4 of 7. "], "members": [{"member": "HfF₄(100)", "note": "F* + Si(CH₃)₃(NMe₂) → NMe₂* + SiF(CH₃)₃. NMe₂ is dimethylamide. Si goes to a terminal F of the same Hf atom. Its own record lists a doubt.", "r²SCAN+rVV10": -0.4, "HSE06-D3(BJ)": -0.24, "rev-vdW-DF2": -0.09, "RPBE": 1.44, "ωB97M-V": -0.39}, {"member": "amorphous HfF₄", "note": "F* + Si(CH₃)₃(NMe₂) → NMe₂* + SiF(CH₃)₃. NMe₂ is dimethylamide. Si goes to a terminal F of the same Hf atom. Its own record lists a doubt.", "r²SCAN+rVV10": -0.32, "HSE06-D3(BJ)": -0.18, "rev-vdW-DF2": -0.04, "RPBE": 1.38, "ωB97M-V": -0.29}], "agreement": {"margin": 0.03, "all methods but RPBE": {"on_each_member's_sign": {"agree": 2, "disagree": 0}, "on_each_pair's_order": {"agree": 1, "disagree": 0}}, "all methods": {"on_each_member's_sign": {"agree": 0, "disagree": 2}, "on_each_pair's_order": {"agree": 0, "disagree": 1}}, "HSE06-D3(BJ) against r²SCAN+rVV10": {"on_each_member's_sign": {"agree": 2, "disagree": 0}, "on_each_pair's_order": {"agree": 1, "disagree": 0}, "mean_difference": 0.15, "mean_absolute_difference_as_percent_of_the_mean_size": 41.7, "mean_absolute_difference_in_changes_between_members_as_percent_of_their_mean_size": 25.0}, "rev-vdW-DF2 against r²SCAN+rVV10": {"on_each_member's_sign": {"agree": 2, "disagree": 0}, "on_each_pair's_order": {"agree": 1, "disagree": 0}, "mean_difference": 0.295, "mean_absolute_difference_as_percent_of_the_mean_size": 81.9, "mean_absolute_difference_in_changes_between_members_as_percent_of_their_mean_size": 37.5}, "ωB97M-V against r²SCAN+rVV10": {"on_each_member's_sign": {"agree": 2, "disagree": 0}, "on_each_pair's_order": {"agree": 1, "disagree": 0}, "mean_difference": 0.02, "mean_absolute_difference_as_percent_of_the_mean_size": 5.6, "mean_absolute_difference_in_changes_between_members_as_percent_of_their_mean_size": 25.0}, "RPBE against r²SCAN+rVV10": {"on_each_member's_sign": {"agree": 0, "disagree": 2}, "on_each_pair's_order": {"agree": 0, "disagree": 1}, "mean_difference": 1.77, "mean_absolute_difference_as_percent_of_the_mean_size": 491.7, "mean_absolute_difference_in_changes_between_members_as_percent_of_their_mean_size": 175.0}}}, {"quantity": "the adsorption energy, in eV", "methods_and_checks": ["A model of a step in thermal atomic layer etching. Materials and reagents are varied systematically, so this pair needn't be a known or workable etch. A star marks what is bound to the surface. Each gas is the one written molecule, though some would condense or form dimers, as those of Al and Ga do strongly. Plane-wave PAW DFT on slabs in the DFT code, with no zero-point terms. A learned potential proposed the structures, r²SCAN+rVV10 converged them, and any other method is a single point on those. This sort missed our check against the temperatures at which chlorosilanes begin to exchange Cl for F on fluoride powders, which tests only an order. Over 14 cases, the path's highest point over the free reagent in r²SCAN+rVV10 put 16 of 22 like pairs (73%) in the measured order, where the mark was 75% and chance gives 50%. No other reagent or sort of surface was tested. Si(CH₃)₄, which doesn't react, lay above SiCl₄ on 5 of the 5 fluorides that have both values, where the mark was 5 of 6. No single step's measured barrier was found. RPBE has no dispersion term, so can put a state that dispersion binds, as it does a large adsorbed molecule, far too high. The methods' agreement is therefore also counted without it. A search with twice the effort and another seed led DFT to a highest saddle or a product over 0.1 eV lower in 8 of 28 repeated cases (by up to 1.19 eV), and to another sort of outcome in 3. On bare oxides alone, it found a lower one in 4 of 7. "], "members": [{"member": "HfF₄(100)", "note": "F* + Si(CH₃)₃(NMe₂) → NMe₂* + SiF(CH₃)₃. NMe₂ is dimethylamide. Its own record lists a doubt.", "r²SCAN+rVV10": -1.85, "HSE06-D3(BJ)": -1.64, "rev-vdW-DF2": -1.45, "RPBE": 0.26, "ωB97M-V": -1.89}, {"member": "amorphous HfF₄", "note": "F* + Si(CH₃)₃(NMe₂) → NMe₂* + SiF(CH₃)₃. NMe₂ is dimethylamide. Its own record lists a doubt.", "r²SCAN+rVV10": -1.72, "HSE06-D3(BJ)": -1.56, "rev-vdW-DF2": -1.38, "RPBE": -0.01, "ωB97M-V": -1.71}], "agreement": {"margin": 0.03, "all methods but RPBE": {"on_each_member's_sign": {"agree": 2, "disagree": 0}, "on_each_pair's_order": {"agree": 1, "disagree": 0}}, "all methods": {"on_each_member's_sign": {"agree": 0, "disagree": 1, "too_close_to_tell": 1}, "on_each_pair's_order": {"agree": 0, "disagree": 1}}, "HSE06-D3(BJ) against r²SCAN+rVV10": {"on_each_member's_sign": {"agree": 2, "disagree": 0}, "on_each_pair's_order": {"agree": 1, "disagree": 0}, "mean_difference": 0.185, "mean_absolute_difference_as_percent_of_the_mean_size": 10.4, "mean_absolute_difference_in_changes_between_members_as_percent_of_their_mean_size": 38.5}, "rev-vdW-DF2 against r²SCAN+rVV10": {"on_each_member's_sign": {"agree": 2, "disagree": 0}, "on_each_pair's_order": {"agree": 1, "disagree": 0}, "mean_difference": 0.37, "mean_absolute_difference_as_percent_of_the_mean_size": 20.7, "mean_absolute_difference_in_changes_between_members_as_percent_of_their_mean_size": 46.2}, "ωB97M-V against r²SCAN+rVV10": {"on_each_member's_sign": {"agree": 2, "disagree": 0}, "on_each_pair's_order": {"agree": 1, "disagree": 0}, "mean_difference": -0.015, "mean_absolute_difference_as_percent_of_the_mean_size": 1.4, "mean_absolute_difference_in_changes_between_members_as_percent_of_their_mean_size": 38.5}, "RPBE against r²SCAN+rVV10": {"on_each_member's_sign": {"agree": 0, "disagree": 1, "too_close_to_tell": 1}, "on_each_pair's_order": {"agree": 0, "disagree": 1}, "mean_difference": 1.91, "mean_absolute_difference_as_percent_of_the_mean_size": 107.0, "mean_absolute_difference_in_changes_between_members_as_percent_of_their_mean_size": 307.7}}}, {"quantity": "the reaction energy, in eV", "methods_and_checks": ["A model of a step in thermal atomic layer etching. Materials and reagents are varied systematically, so this pair needn't be a known or workable etch. A star marks what is bound to the surface. Each gas is the one written molecule, though some would condense or form dimers, as those of Al and Ga do strongly. Plane-wave PAW DFT on slabs in the DFT code, with no zero-point terms. A learned potential proposed the structures, r²SCAN+rVV10 converged them, and any other method is a single point on those. This sort missed our check against the temperatures at which chlorosilanes begin to exchange Cl for F on fluoride powders, which tests only an order. Over 14 cases, the path's highest point over the free reagent in r²SCAN+rVV10 put 16 of 22 like pairs (73%) in the measured order, where the mark was 75% and chance gives 50%. No other reagent or sort of surface was tested. Si(CH₃)₄, which doesn't react, lay above SiCl₄ on 5 of the 5 fluorides that have both values, where the mark was 5 of 6. No single step's measured barrier was found. RPBE has no dispersion term, so can put a state that dispersion binds, as it does a large adsorbed molecule, far too high. The methods' agreement is therefore also counted without it. A search with twice the effort and another seed led DFT to a highest saddle or a product over 0.1 eV lower in 8 of 28 repeated cases (by up to 1.19 eV), and to another sort of outcome in 3. On bare oxides alone, it found a lower one in 4 of 7. "], "members": [{"member": "HfF₄(100)", "note": "F* + Si(CH₃)₃(NMe₂) → NMe₂* + SiF(CH₃)₃. NMe₂ is dimethylamide. The surface after is in the lowest form that was found with the ligand on that atom, and not the path's own. Its own record lists a doubt.", "r²SCAN+rVV10": -0.43, "rev-vdW-DF2": -0.32, "RPBE": -0.03, "HSE06-D3(BJ)": -0.39, "ωB97M-V": -0.36}, {"member": "amorphous HfF₄", "note": "F* + Si(CH₃)₃(NMe₂) → NMe₂* + SiF(CH₃)₃. NMe₂ is dimethylamide. The surface after is in the lowest form that was found with the ligand on that atom, and not the path's own. Its own record lists a doubt.", "r²SCAN+rVV10": -0.33, "rev-vdW-DF2": -0.25, "RPBE": -0.01, "HSE06-D3(BJ)": -0.3, "ωB97M-V": -0.28}], "agreement": {"margin": 0.03, "all methods but RPBE": {"on_each_member's_sign": {"agree": 2, "disagree": 0}, "on_each_pair's_order": {"agree": 1, "disagree": 0}}, "all methods": {"on_each_member's_sign": {"agree": 0, "disagree": 0, "too_close_to_tell": 2}, "on_each_pair's_order": {"agree": 0, "disagree": 0, "too_close_to_tell": 1}}, "rev-vdW-DF2 against r²SCAN+rVV10": {"on_each_member's_sign": {"agree": 2, "disagree": 0}, "on_each_pair's_order": {"agree": 1, "disagree": 0}, "mean_difference": 0.095, "mean_absolute_difference_as_percent_of_the_mean_size": 25.0, "mean_absolute_difference_in_changes_between_members_as_percent_of_their_mean_size": 30.0}, "HSE06-D3(BJ) against r²SCAN+rVV10": {"on_each_member's_sign": {"agree": 2, "disagree": 0}, "on_each_pair's_order": {"agree": 1, "disagree": 0}, "mean_difference": 0.035, "mean_absolute_difference_as_percent_of_the_mean_size": 9.2, "mean_absolute_difference_in_changes_between_members_as_percent_of_their_mean_size": 10.0}, "ωB97M-V against r²SCAN+rVV10": {"on_each_member's_sign": {"agree": 2, "disagree": 0}, "on_each_pair's_order": {"agree": 1, "disagree": 0}, "mean_difference": 0.06, "mean_absolute_difference_as_percent_of_the_mean_size": 15.8, "mean_absolute_difference_in_changes_between_members_as_percent_of_their_mean_size": 20.0}, "RPBE against r²SCAN+rVV10": {"on_each_member's_sign": {"agree": 0, "disagree": 0, "too_close_to_tell": 2}, "on_each_pair's_order": {"agree": 0, "disagree": 0, "too_close_to_tell": 1}, "mean_difference": 0.36, "mean_absolute_difference_as_percent_of_the_mean_size": 94.7, "mean_absolute_difference_in_changes_between_members_as_percent_of_their_mean_size": 80.0}}}]}